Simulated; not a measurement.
{"formula": "ScSb", "space_group": "Fm-3m", "property": "surface energy and work function", "of": {"face": "(1 1 0)", "termination": "ScSb, with ScSb at 2.07 Å beneath it as cut"}, "method": {"name": "r²SCAN+rVV10 on a slab", "program": "dft", "known_error": "In our r²SCAN tests, work functions were 0.2 eV too low on average and up to 0.7 (37 faces of 16 crystals), and five elements' mean surface energies within 21% of measurement; compounds' are untested."}, "notes": ["The surface stress is rough: in our test on one face of a metal, it went from 0.8 to 1.9 N/m with the mesh and the thickness.", "The cut breaks 16.5 Sc–Sb (2.93 Å) bonds per nm², for the two new faces together.", "The slab is bare and stoichiometric. A learned potential (PET-OMat) chose its cut and starting positions, from which r²SCAN+rVV10 relaxed it. A reconstruction may have been missed, and no other thickness was tried.", "The values leave out spin–orbit coupling."], "values": {"surface_energy_J_per_m2": 1.3, "work_function_eV": 4.26, "tensile_surface_stress_averaged_over_directions_N_per_m": 1.3, "outer_atoms_move_out_from_slab_middle_A": {"Sc": -0.23, "Sb": 0.19}}, "structure": {"cell": {"a": 5.859}, "sites": [["Sc", "4a", 0, 0, 0], ["Sb", "4b", 0.5, 0.5, 0.5]], "relaxed_in": "r²SCAN+rVV10", "starting_structure": "a measured one from the Crystallography Open Database", "slab": {"atoms": 16, "thickness_A": 16.6, "surface_cell": {"a": 4.14, "b": 5.86, "gamma": 90.0}}}, "ground_state": {"method": "r²SCAN+rVV10", "program": "dft", "energy_above_hull_meV_per_atom": 0, "magnetic_order": "none"}, "notes_on_the_results": {"notes": ["Another cut of this face gives 1.09 J/m²."]}, "run_times": {"this_property": ["The learned potential PET-OMat, first guess at the structure, which DFT may not use (2 atoms): 8 s on 4 vCPUs (AMD EPYC).", "The learned potential PET-OMat, screening and relaxations of candidate slabs, 3 runs (at most 112 atoms): from 24 s (1 face) to 51 s (7 faces) on 16 vCPUs (AMD EPYC), summing to 1.9 min.", "r²SCAN+rVV10 relaxation in a fixed cell, 5 runs (cell with vacuum): from 8 s (10 atoms, 81 k-points, 3 steps) to 46 s (32 atoms, 35 k-points, 5 steps) on 16 vCPUs (AMD EPYC), summing to 2.4 min.", "r²SCAN+rVV10 single point, 5 runs: from 18 s (2 atoms, 4,508 k-points) to 63 s (4 atoms, 2,240 k-points) on 4 vCPUs (AMD EPYC), summing to 3.4 min.", "r²SCAN+rVV10 single point, 4 runs (cell with vacuum): from 22 s (16 atoms, 140 k-points) to 39 s (32 atoms, 70 k-points) on 16 vCPUs (AMD EPYC), summing to 2.1 min.", "Together these used 1.9 vCPU-hours.", "These runs were for 5 cuts of its faces together."]}}